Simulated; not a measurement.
{"film": "amorphous In–Ga–Zn oxide (In:Ga:Zn = 3:2:1)", "defect": "an oxygen vacancy", "method": "Plane-wave PAW DFT in VASP 6.6.1, with the potentials In_d, Ga_d_GW, Zn, O and H, at 450 eV, in a periodic amorphous cell of about 72 metal atoms, made self-consistent at the one k-point (¼, ¼, ¼). Each run begins with a rough one in PBEsol, which in a charged cell gives a BRMIX warning, as it starts from neutral atoms. Every run is a single point at a structure that r²SCAN relaxed in our DFT code, in a cell that a learned potential had quenched. A defect's structure is a minimum from a search about one site. It needn't be the lowest there, nor its charge the stable one. The cell has one defect for about 100 O, and a uniform background cancels any charge. Its O are matched to the perfect film's by the least movement, which also names any vacant site, and a distance from the defect is from the nearest of that site and its H. r²SCAN and LAK are meta-GGAs, and HSE06 is a screened hybrid. A shift is a core electron's binding energy, as XPS sees it, less its element's mean in the perfect cell. An initial-state shift has no hole, and is that of the depth of r²SCAN's 1s level, for the metals too. A shift with the hole comes from the cost in total energy of taking an electron from one atom's O 1s, In 3d, Ga 2p or Zn 2p shell and out of the cell, while the valence electrons relax, without spin, and the atoms and the other core electrons are held. That cost less the 1s level's depth is set against its mean over eight O, or two atoms of that metal, drawn at random from the perfect cell, and the difference is added to the initial-state shift. A defect's cell is aligned with the perfect one on the levels of the half of the atoms that lie furthest from the defect. The atoms described are any hydroxyl's O, the nearest metal to any H on metal and, where electrons are trapped, the nearby metal or pair of metals whose spheres gain most s electrons in r²SCAN. Beside an H, those must also match the metals that hold the electrons in our DFT code. If that leaves no O or no metal, the most changed one is added, which is that within 4 Å whose 1s level the defect moves most, up or down. In, Ga and Zn count as bonded to O within 2.65, 2.35 and 2.5 Å, and to H within 2.45, 2.2 and 2.25, and H to O within 1.3.", "film's_making": "The film is modelled by 8 cubic, periodic and stoichiometric cells of 174 atoms, with no surface and no hydrogen of their own. A learned potential cooled each from a melt, at 10 K/ps from 1,900 to 700 K, at no pressure. r²SCAN relaxed the cells to zero pressure, though a cube keeps a shear stress of about 1 GPa, and aged them: it put a vacancy (neutral, and +2) or a proton at each O, or a hydride beside each metal atom, relaxed, undid that and relaxed again, and kept any form that was over 0.04 eV lower with no O–O or metal–metal bond. A wider search can still find lower ones. A sputtered or ALD film isn't made so, and its structure may differ.", "known_errors": "An initial-state shift can have the wrong sign beside a defect: in our first 450 or so defects, r²SCAN's hole added 0.4 to 1.0 eV at a hydroxyl, and took 0.3 to 1.0 eV from a metal with trapped electrons, 0.2 ± 0.1 from a hydride's metal and 0.1 ± 0.2 from an O beside a vacancy. Beside a charged defect that was alone, with no free carriers, the shifts would be roughly 0.2 eV higher for each positive charge and lower for each negative one, which can be 100% of them, and that isn't added. The few drawn atoms leave the zero of the shifts with a hole unsure by about 0.04 eV, or 8% of a shift of 0.5 eV. In five defects' cells, a cutoff of 600 eV or four k-points moved r²SCAN's shifts by at most 0.01 eV, or 2% of their mean size. Between gases, such shifts were within about 5% of those of PySCF with all electrons, though each metal had only two or three gases. No larger cell was tried, and no second code has repeated a film.", "lab_check": "Against hydroxyls' measured O 1s shifts in eight crystalline hydroxides and oxyhydroxides, r²SCAN's were 14% (0.16 eV) off on average, mostly too small, which passes our bar of 25%. LAK's and HSE06's were 12% off. In amorphous InGaZnO₄, ZnGa₂O₄ and ZnAl₂O₄, seven separations of O 1s from a metal's line, less the same in that metal's own oxide, were 92% (0.23 eV) off in r²SCAN, which misses that bar, though the sources themselves scatter by 0.1 to 0.3 eV. The shifts of metal–metal bonds in GaSe and InSe had the right sign and were 33% too small, but are too few for a test. No shift at a vacancy or a hydride was checked.", "series": "XPS shifts: oxygen vacancies in amorphous In–Ga–Zn oxide (In:Ga:Zn = 3:2:1)", "cell": {"name": "cell 5, site 109", "atoms_with_no_defect": "In36 Ga24 Zn12 O102", "side_Å": 12.98, "film's_density_g/cm³": 6.15}, "charge": "0", "metals_about_the_vacant_site_in_the_perfect_film": "InGa2Zn", "atoms_within_4_Å_of_the_defect_or_described_below,_by_their_numbers_in_this_cell,_xyz_in_Å": "the vacant site: 0.00 0.00 0.00; Ga 39: -0.65 0.62 -1.52; In 7: -1.37 -1.13 0.39; O 146: -0.19 -0.58 2.32; Zn 61: 2.32 0.64 -0.64; O 96: 0.92 1.63 -1.69; Ga 41: -0.06 1.32 2.18; O 111: -0.60 2.38 0.84; O 94: -2.68 0.26 1.44; O 102: 2.07 -0.79 -2.30; O 106: -1.73 2.18 -1.61; O 165: -0.84 -0.43 -3.09; Ga 36: 1.17 -1.77 2.77; O 167: 2.72 2.16 0.60; O 154: 1.74 -2.80 1.38; O 151: -1.24 -3.13 1.20; O 143: 3.53 -0.54 0.37; In 15: -2.73 2.27 0.56; O 88: 1.65 1.53 2.85; In 18: 0.13 3.54 -0.90; O 123: -3.02 -2.01 -0.72; Ga 45: 0.78 -1.65 -3.46; Zn 60: 3.28 0.59 2.07; O 74: -0.12 -3.05 -2.52", "atoms": [{"line": "O 1s of atom 111", "is": "the most changed O within 4 Å", "neighbours_(and_how_many_O_each_metal_has)": "Ga at 1.80 Å (4 O), In at 2.15 Å (6 O), In at 2.22 Å (6 O)", "from_the_defect_Å": 2.6, "in_the_perfect_film": "Ga at 1.88 Å (6 O), In at 2.19 Å (6 O), In at 2.20 Å (6 O)", "moved_from_there_Å": 0.32, "initial-state_shift_in_r²SCAN_eV": 0.42, "of_which_the_change_from_the_perfect_film_eV": 0.53, "shift_with_the_hole_eV": {"r²SCAN": 0.38, "LAK": 0.41, "HSE06": 0.4}}, {"line": "In 3d of atom 7", "is": "a metal with a share of the trapped electrons", "neighbours": "O at 2.17, 2.18, 2.18 and 2.33 Å; nearest metal Ga at 2.68 Å", "from_the_defect_Å": 1.81, "in_the_perfect_film": "O at 2.11, 2.11, 2.14, 2.17, 2.22 and 2.44 Å; nearest metal Ga at 2.92 Å", "moved_from_there_Å": 0.46, "s_electrons_gained_in_r²SCAN": 0.12, "initial-state_shift_in_r²SCAN_eV": 0.36, "of_which_the_change_from_the_perfect_film_eV": 0.27, "shift_with_the_hole_eV": {"r²SCAN": -0.07, "LAK": -0.06, "HSE06": -0.09}}, {"line": "Ga 2p of atom 39", "is": "a metal with a share of the trapped electrons", "neighbours": "O at 1.88, 1.90 and 1.91 Å; nearest metal In at 2.68 Å", "from_the_defect_Å": 1.76, "in_the_perfect_film": "O at 1.84, 1.84, 1.85 and 1.88 Å; nearest metal Zn at 2.81 Å", "moved_from_there_Å": 0.24, "s_electrons_gained_in_r²SCAN": 0.07, "initial-state_shift_in_r²SCAN_eV": 0.33, "of_which_the_change_from_the_perfect_film_eV": 0.17, "shift_with_the_hole_eV": {"r²SCAN": -0.16, "LAK": -0.2, "HSE06": -0.18}}], "other_atoms_within_4_Å": {"columns": "the atom (and its neighbours), its distance from the defect in Å, its initial-state shift in r²SCAN, and the change in that from the perfect film, in eV", "rows": ["O 146 (In2Ga2) 2.40 1.09 0.48", "Zn 61 (5 O) 2.48 0.43 0.18", "O 96 (In2GaZn) 2.52 0.47 0.31", "Ga 41 (4 O, was 6 O) 2.55 0.53 0.31", "O 94 (In2Ga, was In2Ga2) 3.05 -0.13 0.07", "O 102 (In2GaZn) 3.19 -0.02 0.06", "O 106 (In3Ga) 3.22 0.12 -0.09", "O 165 (In2Ga2) 3.23 0.29 -0.24", "Ga 36 (4 O) 3.49 0.33 0.20", "O 167 (In2Zn2) 3.52 -0.35 0.08", "O 154 (Ga2Zn) 3.57 0.58 0.11", "O 151 (In3Zn) 3.58 0.28 0.03", "O 143 (InGaZn2) 3.59 0.65 0.10", "In 15 (6 O) 3.59 0.32 0.14", "O 88 (In2GaZn) 3.63 0.45 0.22", "In 18 (6 O) 3.66 0.64 0.13", "O 123 (In3) 3.70 -0.12 -0.18", "Ga 45 (6 O) 3.91 -0.12 0.01", "Zn 60 (5 O) 3.92 0.01 0.03", "O 74 (In2Ga) 3.96 -0.59 0.05"]}, "initial-state_shifts_in_r²SCAN_of_the_cell's_101_O": {"mean_change_from_the_perfect_film_of_the_14_within_4_Å_eV": 0.11, "greatest_eV": {"here": 1.09, "at_the_same_sites_in_the_perfect_film": 0.63}, "number_over_+0.8_eV": {"here": 1, "at_the_same_sites_in_the_perfect_film": 0}}, "mean_seconds_for_one_hole_on_16_vCPUs,_with_the_last_two_starting_from_r²SCAN's_orbitals": {"the start in PBEsol": 262, "r²SCAN": 408, "LAK": 533, "HSE06": 3067}, "run_times": ["r²SCAN ground state, with core levels and field gradients, in VASP, 2 runs (173 to 174 atoms): 596 to 797 s each on 16 vCPUs (AMD EPYC, Intel Xeon).", "single points with a core hole in r²SCAN, then LAK, then HSE06, in VASP, 3 runs (173 atoms): 4,023 to 4,634 s each on 16 vCPUs (AMD EPYC).", "LAK ground state, with core levels and field gradients, in VASP (173 atoms): 836 s on 16 vCPUs (AMD EPYC).", "HSE06 ground state, with core levels and field gradients, in VASP (173 atoms): 2,964 s on 16 vCPUs (Intel Xeon)."]}